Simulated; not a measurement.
{"formula": "FeCoB2", "space_group": "Pmc2_1", "property": "magnetic moments under pressure", "method": {"name": "r²SCAN, from cells of slightly less and more volume with the shape and atoms relaxed, at 0 K", "program": "dft", "known_error": "In our tests of r²SCAN on three strongly magnetic metals, the net moment's fall with pressure was within 12% of the measured one in two of them, but three times too small in YFe₂, and in 29 crystals whose d ln m/d ln V was 1 or more, another meta-GGA found no magnetic order in half, and typically differed by a factor of two in the rest."}, "notes": ["The remaining notes are on the crystal's structure and ground state.", "r²SCAN puts the magnetic metals Cr, Fe and Co too low in energy beside many of their compounds, so one that has been made can seem unstable, most of all where that element is among its competing phases.", "r²SCAN can give a metal moments that are too large, or that the real one lacks, and can choose the wrong order."], "caution": "The crystal's structure or ground state is in some doubt; see the notes after the results.", "values": {"log_moment_slope_with_log_volume": 2.51, "hydrostatic_bulk_modulus_GPa": 275}, "structure": {"cell": {"a": 2.974, "b": 3.954, "c": 5.296}, "sites": [["Fe", "2a", 0, 0.1219, 0], ["Co", "2b", 0.5, 0.3709, 0.3553], ["B", "2a", 0, 0.3803, 0.6423], ["B", "2b", 0.5, 0.1385, 0.7118]], "relaxed_in": "r²SCAN", "starting_structure": "a calculated one from the Materials Project"}, "ground_state": {"method": "r²SCAN", "program": "dft", "energy_above_hull_meV_per_atom": 41, "magnetic_order": "antiferromagnetic", "kind_of_order_is_decided_in_this_method": false}, "notes_on_the_results": {"notes": ["With 2% less and more volume (steps of 0.02 in ln V), and the shape and atoms relaxed, in the same magnetic order, the pressure changes by +5.77 and −5.21 GPa, which is a bulk modulus of 275 GPa. Each 1% of volume changes a by 0.24%, b by 0.32% and c by 0.44%.", "The integral of the spin density's size, which is 0.56 μB per atom, changes by −4.85% when squeezed and by +5.20% when stretched, so d ln m/d ln V is 2.51.", "The remaining notes are on the crystal's structure and ground state.", "The magnetic order is undecided, since the lowest states are too close to rank with confidence."]}, "run_times": {"this_property": ["r²SCAN relaxation in a fixed cell, 9 runs (16 atoms, 720 k-points, spin-polarised): from 52 s (2 steps) to 79 s (5 steps) on 16 vCPUs (AMD EPYC), summing to 9.9 min."]}}